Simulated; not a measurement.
{"formula": "Sc2Si2O7", "space_group": "C2/m", "property": "point defect", "of": {"defect": "Mg on Sc's site"}, "method": {"name": "r²SCAN supercell at one k-point, searched from several starting structures in PBEsol, relaxed in VASP, given its energies by single points in our DFT code, corrected for its size, and set against HSE06's band edges", "program": "VASP 6.6.1 for the supercells' structures, with our DFT code for their energies, our DFT code for the band edges and the permittivity, and pydefect 0.10.1 for the correction", "known_error": "Twenty-four acceptors' levels were 0.26 eV from measured ones on average, and mostly too deep, and localised holes were up to 0.8 eV too deep; formation energies were 0.5 eV off for Schottky and Frenkel pairs, nearly all in halides, and a like calculation of neutral oxygen vacancies was 0.8 eV off. All those tests but the oxygen vacancies' had VASP's energies for the supercells, and not our DFT code's. The cells weren't relaxed again in our DFT code, which would usually change the energies only slightly. A capture's relaxation and emission peak are more sensitive to that."}, "notes": ["Charges from +1 to −1 were calculated, in a supercell of 88 atoms whose images lie 10.2 Å apart. There, at one mean-value k-point, away from Γ, VASP relaxed nine defect structures with PBEsol, and then, with r²SCAN, the best at each charge that the defect held. A relaxation stops, often at its first step in the second functional, once it is predicted to gain under 4 meV more in the first or 8 meV in the second, and that gain is counted. One that runs out of steps may have up to 50 meV left. The size correction (after Kumagai and Oba) uses a static permittivity of 8.6 to 11.3 by axis.", "The remaining notes are on the crystal's structure and ground state.", "The gap in r²SCAN is typically 20 to 30% too narrow, by our tests."], "caution": "Some of these results are doubtful; see the notes after them.", "values": {"host_band_gap_eV": 6.39, "stable_charges": [0, -1], "further_charges_may_be_stable": true, "transition_levels": [{"charges": "0/-1", "above_valence_band_eV": 1.54, "below_conduction_band_eV": 4.85, "kind": "hole localised at the defect"}], "formation_energy_with_fermi_level_at_valence_band_top_eV": {"0": 1.68, "-1": 3.22}, "formation_energy_with_fermi_level_in_mid_gap_eV": 0.02, "growth_for_these_energies": {"favours_the_defect": "most", "chemical_potentials_from_elements_at_0_K_eV": {"Mg": -5.11, "Sc": -8.14}, "in_equilibrium_with": ["O₂ gas at 1000 K and 1 bar", "solid MgSiO₃ from the Materials Project"]}, "unpaired_electrons": {"0": 1, "-1": 0}, "capture_of_a_carrier": {"charge_before": 0, "captures": "electron", "zero_phonon_line_eV": 4.85, "relaxation_energy_eV": 1.36, "mean_phonon_energy_meV": 76, "huang_rhys_factor": 18.0, "classical_barrier_to_nonradiative_capture_eV": 2.23, "emission_peak_if_radiative_eV": 3.49, "emission_width_at_300_K_eV": 0.8}}, "structure": {"cell": {"a": 6.514, "b": 8.5, "c": 4.688, "beta": 102.81}, "sites": [["Sc", "4g", 0, 0.3097, 0], ["Si", "4i", 0.2239, 0, 0.408], ["O", "2c", 0, 0, 0.5], ["O", "4i", 0.3939, 0, 0.7204], ["O", "8j", 0.2359, 0.1575, 0.2131]], "relaxed_in": "r²SCAN", "starting_structure": "a measured one from the Crystallography Open Database"}, "ground_state": {"method": "r²SCAN", "program": "our DFT code", "energy_above_hull_meV_per_atom": 0, "magnetic_order": "none"}, "notes_on_the_results": {"notes": ["Aligned by the mean electrostatic potential, HSE06's valence-band top lies 0.80 eV below r²SCAN's, and its conduction-band bottom 0.61 eV above r²SCAN's, whose gap is 4.98 eV with the supercell's settings. Unless it is said below, a deep level stays put while those edges move, so its depth changes by that edge's shift.", "The formation energies and levels are from single points in our DFT code with r²SCAN, at the same k-point, on the structures that VASP relaxed: the perfect cell's and the defect's at charges of +1, 0 and −1, and also as the trapped hole distorts it. The elements' energies are our DFT code's too, as the chemical potentials are. The structures, the spins, the orbitals that decide which states count and the relaxation that follows a capture are VASP's. So are r²SCAN's own gap and band edges above, and the energy by which the perfect crystal traps a carrier, which therefore compares only roughly with the energies here.", "At the level (0/−1) the hole is localised on a single O (one with 1 Mg, 1 Sc and 1 Si neighbours). Its energy is taken from the orbital that it empties, in the distorted cell with that orbital filled, since r²SCAN would spread it out, and moves with the valence-band top from r²SCAN to HSE06. It isn't known whether the defect can turn positive, since no starting structure put a second hole into the first one's distortion.", "At a charge of −1, it has 6 O at 2.07 to 2.26 Å, where Sc had 6 O at 2.09 to 2.19 Å. At a charge of 0 the defect has the localised hole. 74% of its orbital is on one O, with 16% in all on two more O nearby. The first O's bond to Si, of 1.61 Å, lengthens by 0.06 Å, its bond to Sc, of 2.06 Å, lengthens by 0.21 Å, and its bond to Mg, of 2.08 Å, lengthens by 0.11 Å.", "At a charge of 0 the defect can capture an electron from the conduction-band bottom, which frees 4.85 eV. The atoms then move, by 2.0 amu^½ Å in mass-weighted distance, and give 1.36 eV to phonons, so the emission peaks at 3.49 eV. Of that relaxation, 0.36 eV is the correction for the cell's size, mostly for the ions' polarisation beyond it. The motion and its forces are only those within the cell. By the forces that set off that motion, the phonons' mean energy is 76 meV, and so the Huang–Rhys factor is 18. That makes the band 0.76 eV wide at half its height in the cold, and 0.80 eV at 300 K. The two states' parabolas cross 2.2 eV up, which is the classical barrier to capture without light. Any error in HSE06's gap passes into these energies. Stiff modes rule the phonons' mean energy, so the Huang–Rhys factor is a lower bound. The electron is taken from its band's edge, though by this method it first traps itself in this crystal, by 0.48 eV, which would lower the zero-phonon line by as much. In our tests in GaN, this method's emission peaks were 0.15 to 0.9 eV too low.", "By this method a hole also traps itself in the perfect crystal, by 0.85 eV, so no more than the rest of its depth binds it to the defect.", "With the Fermi level at the valence-band top, the formation energy is 2.83 eV at a charge of +1. By these runs that charge is never stable, and in a larger cell the defect may not keep it.", "O₂ is taken as no richer than at 1000 K and 1 bar, and all else is at 0 K. With the Fermi level less than 3.17 eV below the conduction-band bottom its energy is below zero, so it would form until it had pushed the Fermi level back.", "Only the nearest neighbours are listed, so longer bonds may be left out. HSE06 often makes so wide a gap too narrow, by a few tenths of an eV or, in the widest, by over 2 eV, so levels may lie further from one edge or both than is given, and one just inside the true gap may be missed. The edges' error also passes into the formation energies of charged states, and of those with a shallow or localised carrier."]}, "run_times": {"this_property": ["Our DFT code, r²SCAN single point, 6 runs: from 6 s (11 atoms, 80 k-points) to 2.1 min (88 atoms, 1 k-point, spin-polarised) on 4 vCPUs, summing to 5.4 min.", "Our DFT code, HSE06 single point with band energies (11 atoms, 48 k-points, bands at 2 k-points): 16 s on 16 vCPUs (AMD EPYC).", "Our DFT code, r²SCAN single point with band energies, 2 runs (11 atoms, 144 k-points): 8 s (bands at 4 k-points) and 21 s (bands at 18 k-points) on 4 vCPUs.", "Our DFT code, r²SCAN DFPT Γ-point phonons, permittivity and Born charges with their ground state (11 atoms, 80 k-points, further k-points of its own for the field's response): 67 s on 16 vCPUs (Intel Xeon).", "pydefect, finite-size charge corrections, 17 runs: 2 to 5 s each on 4 vCPUs (AMD EPYC), summing to 46 s.", "Its runs, timed or not, include those on the perfect crystal, and any on an element, but not those behind its hull of competing phases."]}}